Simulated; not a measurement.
{"series": "Cs through openings in monolayer 1H-NbS₂", "what_changes": "the opening", "about": "These values are gathered from the members' own records, and the series may have further members that aren't given here. A pair of members is compared in the methods that have both. The methods disagree on it if two put it in opposite orders, each by more than any stated margin, and it's otherwise too close to tell if one is within that margin. Signs are counted likewise. A percentage is null where the mean size is within the margin. Agreement between methods doesn't show that they're right.", "quantities": [{"quantity": "the barrier for one neutral atom to pass through, from where it lands on the upper face (0 where it falls into the opening; a low one can hide a deep trap, as it leaves out the energy to get away), in eV", "methods_and_checks": ["Plane-wave PAW DFT in our DFT code, on a neutral, free-standing sheet. r²SCAN+rVV10 (in TaS₂ and NbS₂, rev-vdW-DF2) relaxed the minima and paths, which the learned potential PET-MAD-S 1.6 proposed, and the other functionals are single points at its structures. The barriers are unchecked, as we found no measured one for a metal's passage through a known opening. Against related measurements, mostly on supported sheets or bulk crystals, r²SCAN+rVV10 missed two of our marks. Taking a top under the free atom's energy plus 0.3 eV as passable, it gave 4 of 5 reported outcomes (3 of them inferred with DFT's help), but not the only one that was blocked, Au at bilayer silica. For K on graphene it gave a binding 46% (0.46 eV) stronger, and a height just over 7% lower, than those on graphite, against marks of 25% and 7%. It met our marks on 6 bond lengths in graphene's holes (1.2% off on average; 4 are EXAFS fits of N-doped carbon powders) and on adatoms' sites and magnetism (5 of 6 right, but not Co's site). The search can miss a lower path or minimum. A second one, with other random starts and twice the effort, moved 5 of 58 random cases' barriers by over 0.1 eV: one down by 0.4 eV (53%), and four up by 8 to 14%. Another learned potential led DFT to a barrier over 0.1 eV lower in 2 of 27 (by 4 to 5%), and to such a deeper minimum in 1 of 28 (by 7% of its binding). Cells about twice as large moved 10 barriers by 0.05 eV on average (1.5% of their mean, but 45% of the smallest), and their binding energies by up to 7%, though the cases that depend most on the k-mesh weren't among them. In 4 cases VASP, on the same structures, differed by up to 0.02 eV in the barrier (at most 8%) and up to 0.13 eV in the binding energy (29% of that one)."], "members": [{"member": "no defect", "rev-vdW-DF2": 13.8, "r²SCAN+rVV10": 14.78, "RPBE": 14.49}, {"member": "one S vacancy in the upper face", "rev-vdW-DF2": 7.7, "r²SCAN+rVV10": 8.23, "RPBE": 7.92}, {"member": "two S vacancies, one in each face and as close as they can be", "rev-vdW-DF2": 4.72, "r²SCAN+rVV10": 4.91, "RPBE": 5.05}], "agreement": {"margin": 0.1, "all methods": {"on_each_member's_sign": {"agree": 3, "disagree": 0}, "on_each_pair's_order": {"agree": 3, "disagree": 0}}, "r²SCAN+rVV10 against rev-vdW-DF2": {"on_each_member's_sign": {"agree": 3, "disagree": 0}, "on_each_pair's_order": {"agree": 3, "disagree": 0}, "mean_difference": 0.567, "mean_absolute_difference_as_percent_of_the_mean_size": 6.5, "mean_absolute_difference_in_changes_between_members_as_percent_of_their_mean_size": 8.7}, "RPBE against rev-vdW-DF2": {"on_each_member's_sign": {"agree": 3, "disagree": 0}, "on_each_pair's_order": {"agree": 3, "disagree": 0}, "mean_difference": 0.413, "mean_absolute_difference_as_percent_of_the_mean_size": 4.7, "mean_absolute_difference_in_changes_between_members_as_percent_of_their_mean_size": 5.2}}}, {"quantity": "the atom's binding energy in the deepest minimum that was found at the opening with the sheet's atoms in their places, from the free atom (positive where it binds), in eV", "methods_and_checks": ["Plane-wave PAW DFT in our DFT code, on a neutral, free-standing sheet. r²SCAN+rVV10 (in TaS₂ and NbS₂, rev-vdW-DF2) relaxed the minima and paths, which the learned potential PET-MAD-S 1.6 proposed, and the other functionals are single points at its structures. The barriers are unchecked, as we found no measured one for a metal's passage through a known opening. Against related measurements, mostly on supported sheets or bulk crystals, r²SCAN+rVV10 missed two of our marks. Taking a top under the free atom's energy plus 0.3 eV as passable, it gave 4 of 5 reported outcomes (3 of them inferred with DFT's help), but not the only one that was blocked, Au at bilayer silica. For K on graphene it gave a binding 46% (0.46 eV) stronger, and a height just over 7% lower, than those on graphite, against marks of 25% and 7%. It met our marks on 6 bond lengths in graphene's holes (1.2% off on average; 4 are EXAFS fits of N-doped carbon powders) and on adatoms' sites and magnetism (5 of 6 right, but not Co's site). The search can miss a lower path or minimum. A second one, with other random starts and twice the effort, moved 5 of 58 random cases' barriers by over 0.1 eV: one down by 0.4 eV (53%), and four up by 8 to 14%. Another learned potential led DFT to a barrier over 0.1 eV lower in 2 of 27 (by 4 to 5%), and to such a deeper minimum in 1 of 28 (by 7% of its binding). Cells about twice as large moved 10 barriers by 0.05 eV on average (1.5% of their mean, but 45% of the smallest), and their binding energies by up to 7%, though the cases that depend most on the k-mesh weren't among them. In 4 cases VASP, on the same structures, differed by up to 0.02 eV in the barrier (at most 8%) and up to 0.13 eV in the binding energy (29% of that one)."], "members": [{"member": "no defect", "rev-vdW-DF2": 3.77, "r²SCAN+rVV10": 3.87, "RPBE": 3.3}, {"member": "one S vacancy in the upper face", "note": "In rev-vdW-DF2 a minimum away from the opening lies 0.08 eV deeper.", "rev-vdW-DF2": 3.54, "r²SCAN+rVV10": 3.82, "RPBE": 3.05}, {"member": "two S vacancies, one in each face and as close as they can be", "note": "In rev-vdW-DF2 a minimum with an atom of the sheet out of its place lies 0.32 eV deeper.", "rev-vdW-DF2": 3.57, "r²SCAN+rVV10": 3.85, "RPBE": 3.09}], "agreement": {"margin": 0.1, "all methods": {"on_each_member's_sign": {"agree": 3, "disagree": 0}, "on_each_pair's_order": {"agree": 0, "disagree": 0, "too_close_to_tell": 3}}, "r²SCAN+rVV10 against rev-vdW-DF2": {"on_each_member's_sign": {"agree": 3, "disagree": 0}, "on_each_pair's_order": {"agree": 0, "disagree": 0, "too_close_to_tell": 3}, "mean_difference": 0.22, "mean_absolute_difference_as_percent_of_the_mean_size": 6.1, "mean_absolute_difference_in_changes_between_members_as_percent_of_their_mean_size": 78.3}, "RPBE against rev-vdW-DF2": {"on_each_member's_sign": {"agree": 3, "disagree": 0}, "on_each_pair's_order": {"agree": 2, "disagree": 0, "too_close_to_tell": 1}, "mean_difference": -0.48, "mean_absolute_difference_as_percent_of_the_mean_size": 13.2, "mean_absolute_difference_in_changes_between_members_as_percent_of_their_mean_size": 8.7}}}]}